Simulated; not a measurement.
{"case": "In in place of Si at the interface of NiSi(101) on Si(111)", "method": "The results below are calculated by density functional theory, and not measured. Each follows the name of its functional. The learned potential PET-MAD relaxed 248 starting structures. From its lowest, undistorted sites and displacements of the best, r²SCAN in our DFT code (PAW, 500 eV, Gaussian smearing of 0.1 eV) relaxed 29 to 0.02 eV/Å on a shifted 3×3 k-mesh, and gave the listed sites' values on 6×6. The slab has a dipole correction. Its two ends are held, at the distance that PET-MAD's relaxation or else the clean cell gave, unless r²SCAN's stress across it was over 0.3 GPa and so reset that. HSE06, also in our DFT code, ran on the whole cell at r²SCAN's structures. Its value is its difference from r²SCAN on 4×4, added to r²SCAN's. Taking that on 3×3 instead moves the energies and shifts that are given by up to 0.02 eV. For 4 of HSE06's sites our DFT code warned that a state with a gap or unpaired electrons might lie lower, which wasn't pursued. Band edges are the bulk crystal's in the same functional, placed in the cell by the potential at its atoms. For the lower density, only each region's lowest site, and any undistorted rival of a distorted one, were relaxed again by r²SCAN in a wider cell, with spin where they had it and values on 3×3. The meshes leave a change of under about 0.03 eV between the densities unresolved. A site has spin only where a moment is given. Nothing has spin–orbit coupling.", "check_against_measurements": "This method failed its check against measurements: r²SCAN missed 14 segregation and partition energies at silicides and germanides by 0.46 eV (root mean square), against 0.28 eV for guessing zero, though nearly all of those rest on one study each and about half weren't at equilibrium. Its shifts at the lowest site missed 22 measured changes in the effective barrier, mostly at unknown densities of dopant, by 0.26 eV, against 0.29 eV for guessing no change, and had the right sign for only 11 of the 15 that were 0.1 eV or more. No measurement tested the segregation energy from the semiconductor's interior, which site is lowest, the barriers themselves, or any value in HSE06 or at the lower density.", "numerical_checks": "In 24 cases at contacts, r²SCAN single points in VASP came within 0.08 eV of our DFT code's for one segregation energy each and any shift, and a finer k-mesh moved those by up to 0.04 eV. A longer search found no lower site for that energy but for a form of Se in Si that only a dense sheet can take. A slab thinner by a fifth moved four dopants' energies at one contact by up to 0.07 eV from the semiconductor's interior and 0.13 eV from the metal's.", "limits": "This is one ordered interface at 0 K, with one dopant atom in each cell. It has no steps, dislocations, vacancies, clusters or second phases, which can dominate a real sample, and nothing tests whether so much of the dopant would dissolve.", "interface": "Calculated figures here are r²SCAN's, unless another method is named. NiSi (MnP type, space group Pnma, with a = 5.11, b = 3.35 and c = 5.57 Å before straining) is laid with its (101) face on Si(111), and its [1 0 −1] direction along the semiconductor's [1 0 −1]. The semiconductor has r²SCAN's own lattice, and the contact is strained to fit it, by +1.9% along that direction and −0.4% across it. That leaves it under a mean tension of 2.4 GPa, which a relaxed film lacks. That stress lowers a dopant's energy inside the contact by about 0.08 eV for each 5 Å³ that it adds, and does the opposite for one that shrinks the crystal. This orientation was picked because it fits a small cell, and needn't be the one in which a real film grows. The Si ends in a plane of 4 Si. The next plane has 4 Si, and the one over it 4 Ni and 2 Si. At the interface, 3 Si lie off the contact's own sites, and are counted with it. The bonds from the semiconductor to the contact, up to 1.2 times the sum of the covalent radii, are 4 Si–Si of 2.31 to 2.40 Å. The slab has 29 Å of the semiconductor under 15 Å of the contact. The contact's far face is held on the strained crystal's sites, and is bare. Hydrogen closes every bond of the semiconductor's far face. The learned potential PET-MAD searched over where each crystal ends and how the two lie, with single atoms of Ni and Si added or removed, and r²SCAN relaxed 10 of its lowest structures. The lowest of those was taken. Short anneals with that potential then found no lower arrangement of the same atoms. The search may have missed a lower structure, and kept only abrupt ones, so any mixing or further reaction of the two crystals is left out. The structure wasn't compared with a measured one.", "definitions": "The segregation energy is that of the cell with In on the lowest site found at the interface, less that with it on the lowest found in one side's interior, both in place of Si. It is negative where the dopant prefers the interface, which reaches from about 4.6 Å under the boundary to 3.5 Å over it. The boundary is the height at which Si, below, meets NiSi. The energies in sites count from that lowest site at the interface. Every cell is neutral and has one dopant, so in an interior too the dopants form a sheet. Its carriers can pass to the other side, 1 to 2 nm away, so that reference isn't a bulk crystal's at a set Fermi level. The shift is the doped cell's barrier for electrons less the clean cell's, from the electrostatic potential at the deep atoms of each side, so that it includes any band bending in the first 1 to 2 nm. The barrier for holes changes by as much the other way. A barrier lies between the Fermi level and a band edge of bulk Si, and is negative where the Fermi level is in that band. In was also tried in place of Ni or as an interstitial, with DFT only where the potential put that near the lowest. Sites that replace different atoms are compared at the chemical potentials that the crystals Si and NiSi set.", "dopant_density_in_1e14_per_cm2": 1.95, "segregation_energy_eV": {"from the interior of Si": {"r2SCAN": -1.45, "HSE06": -1.6}, "from the interior of NiSi": {"r2SCAN": -1.07, "HSE06": -1.01}}, "electron_barrier_shift_eV": {"r2SCAN": 0.1, "HSE06": 0.12}, "lowest_site_at_the_interface": {"relaxed_in": "r2SCAN", "place": "the first atomic layer of NiSi", "sort": "in place of Si", "height_over_the_boundary_A": 1.0, "neighbours": "3 Si at 2.52 to 2.79 Å and 3 Ni at 2.68 to 2.74 Å", "replaces_atom": 81}, "partition_energy_eV": {"inside NiSi less inside Si": {"r2SCAN": -0.37, "HSE06": -0.59}}, "barriers_eV": {"r2SCAN": {"clean": {"for electrons": 0.39, "for holes": 0.39}, "doped": {"for electrons": 0.49, "for holes": 0.29}}, "HSE06": {"clean": {"for electrons": 0.52, "for holes": 0.64}, "doped": {"for electrons": 0.64, "for holes": 0.52}}}, "at_a_lower_density_in_r2SCAN": {"dopant_density_in_1e14_per_cm2": 0.97, "segregation_energy_eV": {"from the interior of Si": -1.49, "from the interior of NiSi": -1.14}, "electron_barrier_shift_eV": 0.06, "neighbours_at_the_interface": "3 Si at 2.51 to 2.79 Å and 3 Ni at 2.69 to 2.74 Å"}, "sites": [{"relaxed_in": "r2SCAN", "place": "the interior of Si", "sort": "in place of Si", "height_over_the_boundary_A": -14.5, "neighbours": "4 Si at 2.52 to 2.56 Å", "replaces_atom": 36, "counts_as_the_interface": false, "energy_eV": {"r2SCAN": 1.45, "HSE06": 1.6}, "raises_the_upper_ends_levels_against_the_lowers_by_eV": {"r2SCAN": -0.43}}, {"relaxed_in": "r2SCAN", "place": "the sixth atomic layer of Si", "sort": "in place of Si", "height_over_the_boundary_A": -8.2, "neighbours": "4 Si at 2.52 to 2.56 Å", "replaces_atom": 58, "counts_as_the_interface": false, "energy_eV": {"r2SCAN": 1.4}, "raises_the_upper_ends_levels_against_the_lowers_by_eV": {"r2SCAN": -0.39}}, {"relaxed_in": "r2SCAN", "place": "the third atomic layer of Si", "sort": "in place of Si", "height_over_the_boundary_A": -4.1, "neighbours": "4 Si at 2.54 to 2.58 Å", "replaces_atom": 79, "counts_as_the_interface": true, "energy_eV": {"r2SCAN": 1.14, "HSE06": 1.26}, "electron_barrier_shift_eV": {"r2SCAN": 0.29, "HSE06": 0.45}}, {"relaxed_in": "r2SCAN", "place": "the first atomic layer of Si", "sort": "in place of Si", "height_over_the_boundary_A": -1.0, "neighbours": "4 Si at 2.53 to 2.55 Å", "replaces_atom": 113, "counts_as_the_interface": true, "energy_eV": {"r2SCAN": 1.03}, "electron_barrier_shift_eV": {"r2SCAN": 0.29}}, {"relaxed_in": "r2SCAN", "place": "the first atomic layer of NiSi", "sort": "in place of Si", "height_over_the_boundary_A": 0.9, "neighbours": "3 Si at 2.50 to 2.64 Å and 3 Ni at 2.68 to 2.87 Å", "replaces_atom": 72, "counts_as_the_interface": true, "energy_eV": {"r2SCAN": 0.16}, "electron_barrier_shift_eV": {"r2SCAN": 0.11}}, {"relaxed_in": "r2SCAN", "place": "the first atomic layer of NiSi", "sort": "in place of Si", "height_over_the_boundary_A": 1.0, "neighbours": "3 Si at 2.52 to 2.79 Å and 3 Ni at 2.68 to 2.74 Å", "replaces_atom": 81, "counts_as_the_interface": true, "energy_eV": {"r2SCAN": 0.0, "HSE06": 0.0}, "electron_barrier_shift_eV": {"r2SCAN": 0.1, "HSE06": 0.12}}, {"relaxed_in": "r2SCAN", "place": "the second atomic layer of NiSi", "sort": "in place of Si", "height_over_the_boundary_A": 2.3, "neighbours": "4 Ni at 2.42 to 2.80 Å and 1 Si at 2.54 Å", "replaces_atom": 106, "moved_off_that_site_A": 0.5, "counts_as_the_interface": true, "energy_eV": {"r2SCAN": 0.45}, "electron_barrier_shift_eV": {"r2SCAN": -0.05}}, {"relaxed_in": "r2SCAN", "place": "the third atomic layer of NiSi", "sort": "in place of Si", "height_over_the_boundary_A": 2.5, "neighbours": "5 Ni at 2.54 to 2.90 Å and 2 Si at 2.83 to 2.87 Å", "replaces_atom": 92, "moved_off_that_site_A": 0.6, "largest_move_of_another_atom_A": 0.8, "counts_as_the_interface": true, "energy_eV": {"r2SCAN": 0.34}, "electron_barrier_shift_eV": {"r2SCAN": 0.22}}, {"relaxed_in": "r2SCAN", "place": "the interior of NiSi", "sort": "in place of Si", "height_over_the_boundary_A": 7.8, "neighbours": "6 Ni at 2.48 to 2.62 Å and 2 Si at 2.80 Å", "replaces_atom": 99, "counts_as_the_interface": false, "energy_eV": {"r2SCAN": 1.07, "HSE06": 1.01}}, {"relaxed_in": "r2SCAN", "place": "the interior of NiSi", "sort": "in place of Si", "height_over_the_boundary_A": 8.5, "neighbours": "6 Ni at 2.49 to 2.62 Å and 2 Si at 2.78 Å", "replaces_atom": 117, "counts_as_the_interface": false, "energy_eV": {"r2SCAN": 1.08}}], "change_in_an_electrons_potential_energy": {"about": "In r²SCAN, with the dopant on that lowest site: the median over the other atoms in slices of 4 Å, against the deep atoms of Si.", "height_over_the_boundary_A": [-30, -27, -23, -18, -14, -10, -6, -2, 2, 6, 10, 14, 16], "eV": [0.0, 0.0, 0.0, 0.0, 0.0, 0.0, 0.01, -0.03, 0.0, -0.08, -0.1, -0.1, -0.1]}, "structures": {"about": "Cartesian positions in Å, both relaxed in r²SCAN. The doped one has the lowest site at the interface, and began from PET-MAD's relaxed structure. Atoms count from 1.", "cell": [[0.0, 6.6678, 0.0], [-7.6993, 0.0, 0.0], [0.0, 0.0, 60.8106]], "boundary_z": 38.18, "held_atoms": [1, 2, 8, 9, 15, 16, 22, 23, 29, 30, 31, 32, 126, 127, 128, 129, 130, 131, 132, 133, 145, 146, 147, 148, 149, 150, 151, 152], "clean": ["Si -5.764 3.333 7.995", "Si -3.839 4.444 8.755", "Si -3.841 4.445 11.110", "Si -1.916 5.556 11.897", "Si -1.918 5.556 14.254", "Si -7.692 6.667 15.041", "Si -7.694 6.668 17.399", "Si -7.689 6.666 7.995", "Si -5.764 1.110 8.755", "Si -5.766 1.111 11.110", "Si -3.841 2.222 11.897", "Si -3.843 2.222 14.254", "Si -1.918 3.333 15.040", "Si -1.919 3.334 17.398", "Si -1.914 3.333 7.995", "Si -7.689 4.444 8.755", "Si -7.691 4.445 11.110", "Si -5.766 5.556 11.897", "Si -5.767 5.556 14.254", "Si -3.843 6.667 15.041", "Si -3.844 6.668 17.399", "Si -3.839 6.666 7.995", "Si -1.914 1.110 8.755", "Si -1.916 1.111 11.110", "Si -7.691 2.222 11.897", "Si -7.692 2.222 14.254", "Si -5.768 3.333 15.040", "Si -5.769 3.334 17.398", "H -5.764 3.333 6.500", "H -7.689 6.666 6.500", "H -1.914 3.333 6.500", "H -3.839 6.666 6.500", "Si -5.769 1.111 18.185", "Si -5.771 1.112 20.543", "Si -3.846 2.223 21.330", "Si -3.848 2.224 23.688", "Si -1.924 3.335 24.477", "Si -1.927 3.335 26.836", "Si -7.701 4.447 27.620", "Si -7.705 4.447 29.979", "Si -5.787 5.563 30.772", "Si -7.694 4.445 18.184", "Si -7.695 4.445 20.542", "Si -5.770 5.556 21.327", "Si -5.771 5.556 23.684", "Si -3.848 6.668 24.470", "Si -3.850 6.668 26.827", "Si -1.921 1.106 27.607", "Si -1.919 1.102 29.961", "Si -7.706 2.220 30.753", "Si -1.919 1.111 18.186", "Si -1.921 1.112 20.544", "Si -7.696 2.223 21.331", "Si -7.697 2.224 23.690", "Si -5.772 3.335 24.477", "Si -5.774 3.337 26.837", "Si -3.850 4.451 27.625", "Si -3.853 4.455 29.987", "Si -1.925 5.557 30.784", "Si -3.844 4.445 18.184", "Si -3.845 4.445 20.541", "Si -1.921 5.556 21.329", "Si -1.922 5.557 23.686", "Si -7.695 6.667 24.469", "Si -7.695 6.666 26.825", "Si -5.773 1.112 27.617", "Si -5.773 1.114 29.975", "Si -3.835 2.222 30.738", "Si -5.798 5.563 33.134", "Si -3.870 0.010 33.894", "Si -3.900 0.019 36.244", "Si -2.466 1.166 39.442", "Si -7.708 2.221 33.108", "Si -5.756 3.308 33.832", "Si -5.720 3.309 36.163", "Si -3.847 4.466 37.010", "Si -4.459 4.518 39.267", "Si -1.931 5.559 33.153", "Si -0.018 0.022 33.955", "Si -0.022 0.046 36.338", "Si -5.736 1.171 39.537", "Si -3.822 2.220 33.085", "Si -1.918 3.331 33.937", "Si -1.917 3.329 36.315", "Si -7.625 4.435 36.931", "Si -6.796 4.504 39.088", "Ni -0.251 4.511 40.892", "Ni -4.119 6.390 40.586", "Ni -2.935 6.154 42.953", "Ni -6.649 4.504 42.990", "Si -1.287 4.507 42.937", "Si -6.411 6.209 41.332", "Si -1.841 6.068 40.905", "Si -4.433 4.504 42.044", "Ni -4.482 4.506 44.382", "Ni -0.663 6.203 44.421", "Si -2.921 6.168 45.222", "Si -6.087 6.167 44.586", "Si -0.969 4.506 45.960", "Ni -0.275 1.161 40.704", "Ni -4.120 2.625 40.572", "Ni -2.932 2.857 42.950", "Ni -6.735 1.175 43.041", "Si -1.319 1.171 42.796", "Si -6.422 2.802 41.316", "Si -1.830 2.938 40.898", "Si -4.513 1.179 42.290", "Ni -4.459 1.173 44.488", "Ni -0.663 2.810 44.419", "Si -2.919 2.846 45.221", "Si -6.087 2.845 44.589", "Si -0.984 1.173 45.986", "Si -5.783 1.142 37.133", "Si -2.011 1.109 37.122", "Ni -7.106 6.168 46.731", "Ni -3.223 4.506 46.779", "Si -5.490 4.506 46.557", "Ni -0.964 4.506 48.223", "Ni -4.854 6.166 48.154", "Ni -3.620 6.172 50.486", "Ni -7.413 4.506 50.539", "Si -1.994 4.506 50.356", "Si -7.100 6.171 48.990", "Si -2.577 6.169 48.375", "Si -5.177 4.506 49.728", "Ni -5.131 4.506 51.980", "Ni -1.325 6.173 51.924", "Ni -0.077 6.173 54.255", "Ni -3.883 4.506 54.311", "Si -6.162 4.506 54.104", "Si -3.571 6.173 52.748", "Si -6.744 6.173 52.130", "Si -1.636 4.506 53.486", "Ni -7.107 2.845 46.732", "Ni -3.230 1.173 46.799", "Si -5.508 1.172 46.588", "Ni -0.968 1.173 48.227", "Ni -4.854 2.846 48.154", "Ni -3.620 2.840 50.486", "Ni -7.413 1.172 50.532", "Si -1.996 1.172 50.365", "Si -7.100 2.842 48.990", "Si -2.577 2.843 48.376", "Si -5.171 1.172 49.724", "Ni -5.131 1.172 51.980", "Ni -1.325 2.839 51.924", "Ni -0.077 2.839 54.255", "Ni -3.883 1.172 54.311", "Si -6.162 1.172 54.104", "Si -3.571 2.839 52.748", "Si -6.744 2.839 52.130", "Si -1.636 1.172 53.486"], "doped": ["Si -5.764 3.333 7.795", "Si -3.839 4.444 8.555", "Si -3.845 4.445 10.910", "Si -1.921 5.556 11.698", "Si -1.925 5.557 14.055", "Si -7.700 6.668 14.842", "Si -7.705 6.668 17.200", "Si -7.689 6.666 7.795", "Si -5.764 1.110 8.555", "Si -5.769 1.111 10.910", "Si -3.845 2.222 11.698", "Si -3.850 2.223 14.055", "Si -1.926 3.334 14.842", "Si -1.930 3.334 17.200", "Si -1.914 3.333 7.795", "Si -7.689 4.444 8.555", "Si -7.694 4.445 10.910", "Si -5.770 5.556 11.698", "Si -5.775 5.557 14.055", "Si -3.851 6.668 14.842", "Si -3.855 6.669 17.200", "Si -3.839 6.666 7.795", "Si -1.914 1.110 8.555", "Si -1.920 1.111 10.910", "Si -7.695 2.222 11.698", "Si -7.699 2.223 14.055", "Si -5.775 3.334 14.842", "Si -5.780 3.335 17.200", "H -5.764 3.333 6.300", "H -7.689 6.666 6.300", "H -1.914 3.333 6.300", "H -3.839 6.666 6.300", "Si -5.781 1.112 17.987", "Si -5.785 1.113 20.345", "Si -3.861 2.224 21.131", "Si -3.866 2.225 23.489", "Si -1.943 3.336 24.279", "Si -1.948 3.336 26.638", "Si -7.721 4.446 27.419", "Si -7.726 4.445 29.777", "Si -5.813 5.575 30.566", "Si -7.706 4.446 17.987", "Si -7.710 4.447 20.345", "Si -5.786 5.558 21.130", "Si -5.790 5.559 23.487", "Si -3.867 6.670 24.276", "Si -3.872 6.671 26.635", "Si -1.944 1.109 27.416", "Si -1.946 1.105 29.772", "Si -7.734 2.224 30.572", "Si -1.931 1.112 17.986", "Si -1.936 1.112 20.345", "Si -7.711 2.224 21.132", "Si -7.716 2.225 23.490", "Si -5.791 3.336 24.273", "Si -5.796 3.338 26.631", "Si -3.875 4.449 27.424", "Si -3.883 4.452 29.783", "Si -1.951 5.548 30.564", "Si -3.855 4.446 17.986", "Si -3.860 4.447 20.344", "Si -1.936 5.558 21.133", "Si -1.941 5.558 23.491", "Si -7.714 6.669 24.275", "Si -7.717 6.670 26.633", "Si -5.796 1.119 27.423", "Si -5.799 1.126 29.783", "Si -3.859 2.226 30.558", "Si -5.826 5.586 32.924", "Si -3.871 -0.002 33.685", "Si -3.888 -0.003 36.033", "Si -2.507 1.160 39.404", "Si -7.742 2.224 32.934", "Si -5.788 3.344 33.623", "Si -5.756 3.365 35.942", "Si -3.891 4.468 36.890", "Si -4.490 4.518 39.182", "Si -1.960 5.537 32.923", "Si -0.075 0.006 33.744", "Si -0.103 0.026 36.123", "In -5.762 1.184 39.188", "Si -3.849 2.225 32.913", "Si -1.948 3.332 33.782", "Si -1.953 3.333 36.184", "Si -7.654 4.436 36.819", "Si -6.841 4.496 39.017", "Ni -0.233 4.521 40.879", "Ni -4.075 6.314 40.608", "Ni -2.924 6.154 42.966", "Ni -6.647 4.495 42.992", "Si -1.281 4.507 42.920", "Si -6.389 6.211 41.356", "Si -1.837 6.061 40.903", "Si -4.415 4.502 42.064", "Ni -4.475 4.504 44.389", "Ni -0.656 6.193 44.424", "Si -2.917 6.167 45.224", "Si -6.078 6.168 44.580", "Si -0.966 4.506 45.968", "Ni -0.327 1.144 40.735", "Ni -4.064 2.708 40.602", "Ni -2.915 2.855 42.960", "Ni -6.733 1.182 43.041", "Si -1.322 1.168 42.818", "Si -6.416 2.797 41.323", "Si -1.808 2.938 40.886", "Si -4.497 1.181 42.242", "Ni -4.453 1.172 44.465", "Ni -0.656 2.819 44.419", "Si -2.915 2.845 45.221", "Si -6.076 2.841 44.591", "Si -0.979 1.172 45.983", "Si -5.822 1.142 36.670", "Si -2.053 1.114 37.022", "Ni -7.099 6.172 46.732", "Ni -3.221 4.505 46.783", "Si -5.487 4.506 46.558", "Ni -0.959 4.506 48.228", "Ni -4.851 6.170 48.153", "Ni -3.620 6.171 50.486", "Ni -7.410 4.506 50.539", "Si -1.992 4.506 50.357", "Si -7.097 6.172 48.991", "Si -2.573 6.167 48.377", "Si -5.175 4.506 49.728", "Ni -5.131 4.506 51.980", "Ni -1.325 6.173 51.924", "Ni -0.077 6.173 54.255", "Ni -3.883 4.506 54.311", "Si -6.162 4.506 54.104", "Si -3.571 6.173 52.748", "Si -6.744 6.173 52.130", "Si -1.636 4.506 53.486", "Ni -7.101 2.839 46.733", "Ni -3.222 1.172 46.798", "Si -5.497 1.171 46.573", "Ni -0.965 1.173 48.229", "Ni -4.852 2.842 48.155", "Ni -3.620 2.840 50.486", "Ni -7.414 1.172 50.535", "Si -1.996 1.172 50.367", "Si -7.097 2.840 48.992", "Si -2.574 2.844 48.377", "Si -5.172 1.172 49.728", "Ni -5.131 1.172 51.980", "Ni -1.325 2.839 51.924", "Ni -0.077 2.839 54.255", "Ni -3.883 1.172 54.311", "Si -6.162 1.172 54.104", "Si -3.571 2.839 52.748", "Si -6.744 2.839 52.130", "Si -1.636 1.172 53.486"]}, "run_times": ["r²SCAN relaxation in our DFT code, 38 runs (152 to 304 atoms): 177 to 538 s each on 16 vCPUs (AMD EPYC, Intel Xeon).", "search of the dopant's sites with the learned potential PET-MAD (152 atoms): 737 s on 16 vCPUs (AMD EPYC).", "r²SCAN single point in our DFT code, 29 runs (2 to 304 atoms): 3 to 732 s each on 16 vCPUs (AMD EPYC).", "HSE06 single point in our DFT code, 10 runs (152 atoms): 290 to 526 s each on 32 vCPUs (AMD EPYC).", "r²SCAN band edges of a bulk crystal in our DFT code, 2 runs (2 atoms): 5 s each on 16 vCPUs (AMD EPYC).", "HSE06 band edges of a bulk crystal in our DFT code (2 atoms): 7 s on 16 vCPUs (AMD EPYC)."]}